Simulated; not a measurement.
{"formula": "La3Ag2Sn", "space_group": "Cmmm", "property": "magnetic ordering temperature, exchange couplings and magnons", "method": {"name": "r²SCAN linear response, with a classical Monte Carlo", "program": "The DFT code and UppASD 6.0.2"}, "notes": ["The spins are turned slightly, with all the electrons free to relax, and the energy is mapped on E = −Σ J e·e over pairs of unit vectors, so a positive J favours parallel spins.", "The Curie–Weiss temperature is much rougher than an ordering temperature, and can have the wrong sign where couplings compete.", "A coupling's neighbours are the number of such pairs that an atom of its first site has, on average.", "An element's sites are numbered as they come in the structure.", "The values leave out spin–orbit coupling."], "caution": "Some of these results are doubtful; see the notes after them.", "structure": {"cell": {"a": 5.294, "b": 15.944, "c": 4.119}, "sites": [["La", "2a", 0, 0, 0], ["La", "4i", 0, 0.333, 0], ["Ag", "4j", 0, 0.1713, 0.5], ["Sn", "2c", 0.5, 0, 0.5]], "relaxed_in": "r²SCAN", "starting_structure": "a calculated one from the Alexandria database"}, "values": {"curie_temperature_K": 54, "mean_field_temperature_K": 88, "curie_weiss_temperature_K": 88, "model_keeps_the_order": true, "magnon_bandwidth_meV": 308, "mean_spins_with_what_they_induce_μB": {"La1": 0.31, "La2": 0.25}, "chief_couplings": [{"pair": "La2–La2", "distance_Å": 3.74, "neighbours": 2, "J_meV": 2.85}, {"pair": "La2–La2", "distance_Å": 4.12, "neighbours": 2, "J_meV": 0.12}, {"pair": "La2–La2", "distance_Å": 7.51, "neighbours": 2, "J_meV": 0.79}, {"pair": "La1–La2", "distance_Å": 3.75, "neighbours": 4, "J_meV": 5.49}, {"pair": "La1–La2", "distance_Å": 7.5, "neighbours": 4, "J_meV": 0.63}, {"pair": "La1–La1", "distance_Å": 4.12, "neighbours": 2, "J_meV": 1.46}, {"pair": "La1–La1", "distance_Å": 5.29, "neighbours": 2, "J_meV": 1.23}, {"pair": "La1–La1", "distance_Å": 6.71, "neighbours": 4, "J_meV": -0.57}]}, "ground_state": {"method": "r²SCAN", "program": "dft", "energy_above_hull_meV_per_atom": 72, "magnetic_order": "ferromagnetic", "kind_of_order_is_decided_in_this_method": false}, "notes_on_the_results": {"notes": ["No d or f shell in it has a moment of over 0.25 μB, so the model takes the atoms with the largest moments for its spins. Such moments needn't act as rigid spins, so its temperatures may be far off.", "In this calculation it is a metal.", "All of one atom's couplings add up to: La1 +27.5, La2 +19.7 meV. The model fades them out between 12 and 24 Å, and each sum is of the faded ones, though the chief couplings are given whole.", "In the model this order is stable against every small turn, so no spiral, canting or other order lies lower.", "Moments this small change their size as they turn, which the model leaves out, so the temperatures may be wrong by a factor of two or more.", "The magnons are from linear spin-wave theory without anisotropy, and the stiffness D of ħω = Dq² is 245 meV Å², the geometric mean of three principal values that run from 66 to 490. That is an exchange stiffness A of 0.45 pJ/m. But the long waves depend too much on distant couplings for that to be given as a value. The higher magnons would be broadened by the electrons' spin flips. The model holds these small moments at a fixed size, so its magnons may be far off.", "The response is on a k-mesh of 720 points, with a smearing of 0.1 eV.", "A metal's distant couplings converge slowly. In our test on 142 metals of up to 16 atoms, by the force theorem, a k-mesh 1.5 times as fine, with the couplings faded out by 36 Å, changed the mean-field temperature by a median 1%. It changed those stiffnesses and magnon speeds that we would give as values by a median 3%, and one in ten by over 14%, and it reversed the order's stability against small turns in 9 of the metals.", "The remaining notes are on the crystal's structure and ground state.", "The magnetic order is undecided, since the lowest states are too close to rank with confidence. DFT often gives a metal weak moments that the real one lacks, so this one's may not be real."]}, "run_times": {"this_property": ["r²SCAN single point (6 atoms, 80 k-points, spin-polarised, light settings): 12 s on 4 vCPUs (AMD EPYC).", "r²SCAN single point with exchange couplings (6 atoms, 720 k-points, spin-polarised): 5.1 min on 16 vCPUs (Intel Xeon).", "UppASD, classical Heisenberg Monte Carlo temperature scan with the model's ground state and spin waves (3 spins and 1,509 couplings per cell, supercells of some thousands of spins): 13 min on 2 vCPUs (AMD EPYC).", "Together these used 1.8 vCPU-hours."]}}